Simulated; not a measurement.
{"formula": "Ba7Rh2Ag2", "space_group": "P-1", "property": "Bader charges", "method": {"name": "r²SCAN, with Bader's analysis of the density", "program": "our DFT code", "known_error": "In our tests on over 100 crystals, our DFT code's and VASP's mean charges of an element differed by 0.01 e in the median, and by about 0.3 e at most, in perchlorates, where our DFT code's match a calculation with all the electrons."}, "notes": ["Sites are numbered by element in the order of the structure's list, and are given only where an element's atoms differ by 0.05 e or more.", "A Bader charge is not an oxidation state: in a salt it's usually smaller, and in an alloy it also counts how the atoms share the space.", "Our own script averages the atoms' charges, and gives any maximum of the density on a bond between two like atoms of a non-metal or metalloid to those atoms.", "Electrons between the atoms, as in an electride, count as an atom's unless the density has a maximum there."], "structure": {"cell": {"a": 7.713, "b": 7.754, "c": 7.818, "alpha": 101.83, "beta": 94.47, "gamma": 109.77}, "sites": [["Ba", "1a", 0, 0, 0], ["Ba", "2i", 0.0238, 0.6116, 0.2651], ["Ba", "2i", 0.427, 0.9593, 0.7417], ["Ba", "2i", 0.4785, 0.4949, 0.2369], ["Rh", "2i", 0.2967, 0.6994, 0.9982], ["Ag", "2i", 0.167, 0.124, 0.4514]], "relaxed_in": "r²SCAN", "starting_structure": "a calculated one from the Alexandria database"}, "values": {"mean_charges_e": {"Ba": 0.91, "Rh": -1.9, "Ag": -1.27}, "charges_of_unlike_sites_e": {"Ba1": 0.94, "Ba2": 0.92, "Ba3": 0.92, "Ba4": 0.87}, "mean_basin_volumes_Å3": {"Ba": 35.9, "Rh": 41.3, "Ag": 45.7}}, "ground_state": {"method": "r²SCAN", "program": "our DFT code", "energy_above_hull_meV_per_atom": 50, "magnetic_order": "none"}, "run_times": {"this_property": ["Our DFT code, r²SCAN single point with Bader charges (11 atoms, 245 k-points): 38 s on 16 vCPUs (Intel Xeon)."]}}